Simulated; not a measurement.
{"formula": "Cd2Fe3O8", "space_group": "C2", "property": "refractive index and optical absorption", "method": {"name": "r²SCAN+U by independent particles, moved to HSE06's gap, without excitons, local fields, phonons or spin–orbit coupling", "program": "dft", "known_error": "We have no test on magnets, and in our tests on 54 other crystals with direct gaps over 1.2 eV, it missed the refractive index measured below the gap by 3% on average."}, "notes": ["HSE06 can hold up moments and open a false gap in a compound that is really a metal, as many with one d electron or a mixed valence are.", "The onsets share the error of HSE06's gap. In our tests on 44 magnetic insulators of 3d metals, HSE06 missed the measured gap, mostly an edge of absorption, by 0.7 eV on average, and was usually too wide.", "Coordinates of k are in the reciprocal axes of the conventional cell.", "The remaining notes are on the crystal's structure and ground state.", "In our tests on oxides, the gap in r²SCAN with a U missed measured ones by 0.5 eV on average, and was about as often too wide as too narrow.", "r²SCAN+U can choose the wrong magnetic order, or give one to a crystal that really has none.", "With a U, an order of the d orbitals can distort a crystal far more than it really does."], "caution": "Some of these results are doubtful; see the notes after them.", "values": {"refractive_index_at_long_wavelengths": 2.73, "electronic_permittivity": 7.47, "refractive_index_at_589_nm": 3.05, "refractive_index_at_589_nm_by_polarisation": {"nearly perpendicular to the bc plane": 2.77, "at 3° from c": 3.16, "along b": 3.2}, "birefringence_at_long_wavelengths": 0.182, "birefringence_at_589_nm": 0.426, "abbe_number": null, "onset_of_direct_absorption_at_1_per_μm_eV": 1.52, "onset_above_band_gap_eV": 0.25, "onset_of_direct_absorption_at_10_per_μm_eV": 2.24, "direct_absorption_at_589_nm_per_μm": 6.4, "efficiency_of_an_ideal_solar_cell_0.5_μm_thick_by_direct_absorption_percent": 25.1}, "structure": {"cell": {"a": 10.69, "b": 5.983, "c": 4.976, "beta": 108.67}, "sites": [["Cd", "4c", 0.2209, 0, 0.6589], ["Fe", "2a", 0, 0.2359, 0], ["Fe", "2a", 0, 0.7628, 0], ["Fe", "2b", 0, 0.5042, 0.5], ["O", "4c", 0.0965, 0.5153, 0.8928], ["O", "4c", 0.1043, 0.2868, 0.4072], ["O", "4c", 0.1078, 0.7144, 0.4098], ["O", "4c", 0.1103, 0.9851, 0.9644]], "relaxed_in": "r²SCAN+U (U = 2.5 eV on Fe)", "starting_structure": "a guess, made by putting other elements into another crystal's structure, and relaxing or resizing it with learned potentials"}, "ground_state": {"method": "r²SCAN+U", "program": "dft", "energy_above_hull_meV_per_atom": 86, "magnetic_order": "ferrimagnetic", "kind_of_order_is_decided_in_this_method": false}, "notes_on_the_results": {"notes": ["Every transition is moved up by 1.01 eV, which makes the least direct gap 1.52 eV, as in HSE06. The band gap in HSE06 is 1.27 eV, and without a phonon or the flip of a spin nothing is absorbed between the two.", "The transition across r²SCAN+U's least direct gap, at a point near k = (0, 0.46, 0.5), is weak: its Kane energy 2|p|²/m is 0.11 eV, as a mean over polarisations. No transition at that point up to 3.0 eV higher has a mean Kane energy of 1 eV.", "Some polarisation reaches 1 per μm at 1.52 eV, and at 1.63 eV all of them do, a spread of 0.10 eV. The first polarisation lies at 3° from a and the last along b, 90° apart.", "Up to 9 eV, the mean ε₂, smoothed by 0.1 eV, has peaks of 2.2 at 1.7 eV, 8.6 at 3.1 eV, 7.8 at 3.7 eV and 6.6 at 5.0 eV.", "Light of 589 nm lies above the direct gap, so the index there is the real part of a complex one, which we haven't tested and which can change fast with the wavelength. The mean index rises by 0.2867 from 656 to 486 nm, for an Abbe number of 7.2, which doesn't count, since the crystal absorbs at or near those wavelengths.", "Sunlight (AM1.5G) offers 36.7 mA/cm² above the band gap of 1.27 eV, of which a film 500 nm thick on a mirror, with no reflection at its front, absorbs 28.2 by direct transitions. With only the radiative loss of a perfect absorber with that gap, a film's efficiency would be 25.1%. That is as uncertain as the absorption near the edge.", "The shift exceeds the gap that it corrects, so the strength of the absorption near the edge is uncertain. Where that absorption is strong, the index is uncertain too, even at long wavelengths. In a magnet one shift for all transitions is crude, and those within an ion's own shell, which colour many such crystals, are missing.", "The remaining notes are on the crystal's structure and ground state.", "The crystal's relaxation began in space group C2/m with 13 atoms in the primitive cell, and didn't keep that symmetry.", "The magnetic order is undecided, since most of the net moment is that of Fe spins, alone or in chains or layers, on which the other spins' couplings largely cancel, and no order was obtained that differs only in that these alternate.", "Against the structure on which the magnetic orders were first compared, the lowest one's relaxation shifts atoms by up to 0.09 Å."]}, "run_times": {"this_property": ["HSE06 single point with band energies (13 atoms, 48 k-points, bands at 6 k-points, spin-polarised): 2.6 min on 16 vCPUs (Intel Xeon).", "r²SCAN+U single point with independent-particle optics (13 atoms, 270 k-points, 135-point k-mesh for the optics, 120 bands, k·p interpolation between the k-points, spin-polarised): 3.0 min on 16 vCPUs (Intel Xeon).", "r²SCAN+U single point with independent-particle optics (13 atoms, 270 k-points, 1 k-point for the optics, 32 empty bands, spin-polarised): 74 s on 16 vCPUs (Intel Xeon).", "Together these used 1.8 vCPU-hours."]}}